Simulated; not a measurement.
{"formula": "CdZn3S4", "space_group": "P-43m", "property": "piezoelectric response", "method": {"name": "r²SCAN, from the Berry phases and stresses of strained cells, the Born charges and the vibrations at Γ, at 0 K", "program": "dft", "known_error": "In our tests of r²SCAN on three crystals like wurtzite, d₃₃ was 2 to 20% from the measured one, and a soft crystal's coefficients, or those whose electrons' and atoms' parts largely cancel, can be much further off."}, "notes": ["The coefficients are the independent ones of one domain, in Voigt's notation, with x along a and y in the plane of a and b. e is for a held strain, and d for a free crystal.", "The remaining notes are on the crystal's structure and ground state.", "The gap in r²SCAN is typically 20 to 30% too narrow, by our tests."], "caution": "Some of these results are doubtful; see the notes after them.", "structure": {"cell": {"a": 5.511}, "sites": [["Cd", "1a", 0, 0, 0], ["Zn", "3c", 0, 0.5, 0.5], ["S", "4e", 0.2625, 0.2625, 0.2625]], "relaxed_in": "r²SCAN", "starting_structure": "a calculated one from the Materials Project"}, "values": {"largest_longitudinal_e_C_per_m2": 0.21, "largest_longitudinal_d_pC_per_N": 2.6, "largest_shear_d_pC_per_N": 4.6, "size_of_hydrostatic_d_pC_per_N": 0.0, "largest_longitudinal_g_mV_m_per_N": 33.4, "largest_thickness_coupling_k2_percent": 0.5, "largest_shear_thickness_coupling_k2_percent": 1.1, "largest_clamped_film_e31f_C_per_m2": 0.18, "largest_harvesting_figure_GPa": 0.4, "e_C_per_m2": {"e14": 0.18}, "d_pC_per_N": {"d14": 4.6}, "elastic_constants_GPa": {"C11": 96.8, "C12": 61.8, "C44": 40.4}}, "ground_state": {"method": "r²SCAN", "program": "dft", "energy_above_hull_meV_per_atom": 18, "magnetic_order": "none"}, "notes_on_the_results": {"notes": ["The longitudinal e is largest in size along [111], at +0.21 C/m². Of that, −0.76 comes from the electrons with the atoms held, and +0.97 from the atoms' shifts, to which the vibration at 259 cm⁻¹ (69% S and 26% Zn, by kinetic energy) gives +0.93.", "A plate's most nearly longitudinal thickness vibration has a coupling k² of up to 0.5%, with the plate's normal along [111]. Along it, the static permittivity with the cell held is 8.8, and the stiffness against stretching is 127 GPa. A shear thickness vibration's k² is up to 1.1%, with the normal along [110]. Its motion is along (x, y, z) = (0.00, 0.00, 1.00), with an e of 0.18 C/m² in size and a stiffness at zero field of 40.4 GPa. The static permittivity along that normal is 8.8.", "In a film that its substrate holds in the plane, the transverse coefficient e₃₁,f, which is the charge on its faces for a stretch in the plane, is up to 0.18 C/m² in size, with the film's normal along [001]. With that normal, e₃₁,f is −0.18 C/m² for a stretch along (x, y, z) = (0.71, −0.71, 0.00), against +0.18 for one across that. Of the −0.18, +0.65 comes from the electrons with the atoms held, and −0.83 from the atoms' shifts, to which the vibration at 259 cm⁻¹ (69% S and 26% Zn, by kinetic energy) gives −0.80. The harvesting figure e₃₁,f²/ε is up to 0.4 GPa, with the normal along [001], where the film's relative permittivity is 8.8.", "In size, the largest longitudinal d is 2.6 pC/N, along [111]. The largest voltage coefficient g of a plate with electrodes on its faces, which is d over the free crystal's permittivity, both along its normal, is 33.4 mV m/N, along [111]. The largest shear coefficient of any cut is 4.6 pC/N in size, with the field along [001], and the shear in the plane normal to the field. The crystal isn't polar, so an equal pressure on all sides gives no polarisation.", "The electrons' and the atoms' parts largely cancel, so e and the figures that follow from it are rough."]}, "run_times": {"this_property": ["r²SCAN DFPT Γ-point phonons, permittivity and Born charges with their ground state (8 atoms, 5×5×5 k-mesh, 5×5×5 k-mesh for the density and further k-points of its own for the field's response): 16 s on 16 vCPUs (AMD EPYC).", "r²SCAN single point with Berry-phase polarisation, 3 runs (8 atoms, 5×5×5 k-mesh): 11 to 56 s each on 4 vCPUs, summing to 86 s.", "Together these used 10 vCPU-minutes."]}}